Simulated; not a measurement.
{"formula": "C10H22N4S2", "space_group": "P2_1/c", "property": "effective masses", "method": {"name": "r²SCAN+rVV10 without spin–orbit coupling or phonons, as the bare bands' conductivity masses, averaged over each edge's carriers at 300 K", "program": "The DFT code and BoltzTraP2 26.3.1"}, "notes": ["A carrier's mass is the harmonic mean over directions.", "The distance to the next band is the least at one k-point, among the states within 0.1 eV of the edge.", "Values are capped at 50 mₑ. A heavier mass is only rough, and the interpolation's noise can make it far too light.", "Coordinates of k are in the reciprocal axes of the conventional cell.", "The remaining notes are on the crystal's structure and ground state.", "In a crystal of molecules, the gap in r²SCAN+rVV10 was typically 35 to 45% narrower than by G₀W₀ in our tests."], "caution": "Some of these results are doubtful; see the notes after them.", "values": {"electron_mass_mₑ": 5.6, "electron_masses_by_direction_mₑ": {"at 16° from [10−1]": 3.9, "along b": 6.0, "at 3° from [101]": 9.3}, "electron_density_of_states_mass_mₑ": 6.9, "effective_density_of_conduction_states_at_300_K_per_cm3": 4.6e+20, "conduction_bottom_at": "near k = (0.13, 0, 0.16)", "distance_to_the_next_conduction_band_eV": 0.0, "hole_mass_mₑ": 11, "hole_masses_by_direction_mₑ": {"along b": 4.1, "at 20° from [10−1]": "over 50", "along [101]": "over 50"}, "hole_density_of_states_mass_mₑ": 13, "effective_density_of_valence_states_at_300_K_per_cm3": 1.2e+21, "valence_top_at": "near k = (0.13, 0, 0.16)", "distance_to_the_next_valence_band_eV": 0.0}, "structure": {"cell": {"a": 8.553, "b": 7.137, "c": 11.957, "beta": 104.68}, "sites": [["C", "4e", 0.0242, 0.0786, 0.0443], ["C", "4e", 0.0608, 0.237, 0.4934], ["C", "4e", 0.2219, 0.0537, 0.3895], ["C", "4e", 0.279, 0.5897, 0.233], ["C", "4e", 0.3565, 0.2853, 0.532], ["H", "4e", 0.0413, 0.695, 0.0771], ["H", "4e", 0.0748, 0.609, 0.4157], ["H", "4e", 0.0842, 0.1291, 0.5601], ["H", "4e", 0.1081, 0.0209, 0.3274], ["H", "4e", 0.1257, 0.0337, 0.1149], ["H", "4e", 0.1903, 0.1623, 0.8768], ["H", "4e", 0.2509, 0.5527, 0.9573], ["H", "4e", 0.3193, 0.064, 0.3463], ["H", "4e", 0.3482, 0.0729, 0.0632], ["H", "4e", 0.3732, 0.1868, 0.6036], ["H", "4e", 0.4569, 0.2254, 0.9917], ["N", "4e", 0.198, 0.0213, 0.7655], ["N", "4e", 0.2053, 0.2378, 0.444], ["S", "4e", 0.3856, 0.7423, 0.1839]], "relaxed_in": "r²SCAN+rVV10", "starting_structure": "a measured one from the Crystallography Open Database"}, "ground_state": {"method": "r²SCAN+rVV10", "program": "dft", "energy_above_hull_meV_per_atom": 140, "magnetic_order": "none"}, "notes_on_the_results": {"notes": ["Holes, whose edge lies at a point near k = (0.13, 0, 0.16): 4.06 mₑ along b, 55 at 20° from [10−1] and 280 along [101], with a harmonic mean of 11.2. Their density-of-states mass, with all bands and valleys, is 13.3 mₑ. At the edge's own wavevector, the next band lies 0.03 eV lower. Among the states within 0.1 eV of the edge, that vertical distance falls to zero.", "HSE06 puts the conduction bottom at Γ, so the electrons' masses may differ from these.", "HSE06 puts the valence top at Γ, so the holes' masses may differ from these."], "on_the_method": {"known_error": "We have no test on crystals of molecules or on bands as narrow as its electrons' and holes', whose masses depend strongly on the functional, and whose real carriers often hop as small polarons."}}, "run_times": {"this_property": ["r²SCAN+rVV10 single point with band energies, 7 runs (76 atoms, 18 k-points): from 6 s (bands at 1 k-point) to 88 s (bands at 266 k-points) on 16 vCPUs, summing to 4.2 min.", "BoltzTraP2, band interpolation and Boltzmann transport (76 atoms, 16 bands, 447 irreducible k-points): 14 s on 4 vCPUs (AMD EPYC).", "Together these used 67 vCPU-minutes."]}}